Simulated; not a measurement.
{"material": "amorphous SiO₂/largely crystalline HfO₂ with an oxide layer of 50% La and 50% Li", "family": "dipole layers between amorphous silica and largely crystalline hafnia", "design": {"dopant": "La", "codopant": "Li", "share": 50}, "added_cations_1e14_per_cm2": {"La": 3.63, "Li": 3.63}, "method": "Learned potentials made this structure. NEP89 quenched the two films, and PET-MAD relaxed them, and then, with every mass set to 25 u, melted the middle of the stack at 5000 K, held it at 3200 K for 4.5 ps, cooled it to 1400 K in 9 ps and then to 100 K, and relaxed it. r²SCAN in our DFT code at 500 eV (PAW, Γ point, dipole correction) then relaxed it for up to 12 steps, towards 0.12 eV/Å. Atoms tagged 0 stayed where the potentials put them, and those tagged 2 moved as one body. The undoped stacks' and crystalline oxides' values were calculated beforehand in our DFT code, with the same PAW files. A threshold shift is the vacuum step of a blank, which is the same stack with a layer of HfO₂, less this stack's.", "check_against_measurements": {"summary": "This method missed its check against measured shifts twice. At first, against the stack with no layer, only three of La, Al, Y, Mg and Sc had the right sign, where four were asked. The blank was brought in after that, and Ti, Ta, Sr and three lanthanides were tried, the last with Y standing in for them in the melt. Differences between layers were then 0.32 V off (root mean square), where 0.25 was allowed and predicting no change gives 0.44. Against the blank, ten of the 11 shifts were too negative, and two of the three measured as positive weren't reproduced. The most negative shift was about twice the largest reported for it, and for the four new elements with negative measured shifts, differences were no better than predicting none. So the check supports a large change's direction, and not its size. Most measured doses are unknown, and two values are inferred from abstracts. The other elements, and the gap, thickness and energy, are unchecked.", "properties": {"threshold shift": {"bar": "missed, with differences between layers 0.32 V off, where 0.25 was allowed and predicting no change gives 0.44, and two of three measured positive shifts not reproduced", "least_change_taken_as_resolved": "0.75 V"}}}, "limits": "There is no silicon channel, gate metal or fixed charge, and the layer was put at the interface by hand. The potentials have no explicit long-range electrostatics. PET-MAD's energies favour large dipoles more than r²SCAN's do, so it probably exaggerates differences between layers. The slab's free faces can set its gap. The melt's height is fixed by an assumed volume for each oxide, which the added thickness mostly repeats.", "zero_of_the_shifts": "The blank only adds HfO₂ to HfO₂, which should shift nothing, yet its vacuum step lies 0.26 ± 0.05 V from that of the stack with no layer, for an unknown cause. So the zero of these shifts is unsure by about that much, and those from the blank were mostly more negative than the measured ones.", "cells": 128, "threshold_shift_V": {"mean": -0.989, "standard_error": 0.079}, "added_thickness_angstrom": {"mean": 1.917, "standard_error": 0.023}, "slab_gap_r2SCAN_plus_HSE06_opening_eV": {"mean": 4.952, "standard_error": 0.051}, "energy_per_cation_from_crystalline_oxide_eV": {"mean": -0.657, "standard_error": 0.032}, "single_cells_shifts_V": [-0.46, -2.5, -1.36, -2.7, -1.82, 0.42, -1.4, -0.95, -0.49, -0.66, -1.94, 0.06, -0.16, -3.27, -0.9, -1.41, -0.91, -1.42, -0.52, -1.32, -2.17, -0.29, -1.47, -0.54, -2.37, 1.68, -2.0, -0.46, -1.86, -1.25, -0.7, -1.11, -1.03, -1.68, 0.65, -0.58, -2.44, -0.45, -1.55, -0.61, -0.99, 0.25, -0.77, -1.13, -1.68, 0.66, -0.92, 1.06, -0.34, -0.71, -0.62, -0.63, -0.82, -0.56, 0.72, -2.12, -2.7, -0.42, -1.02, -1.15, -1.46, -2.83, -1.16, -2.02, -1.49, -1.5, -0.45, -0.83, 0.27, -1.84, 0.43, 0.18, 0.47, -0.66, -1.03, -2.12, -3.07, -1.91, -1.52, -1.35, -1.11, -0.35, -1.55, -1.62, -1.03, -0.47, -1.69, -0.24, -1.6, -0.93, -0.29, 0.64, 0.14, -0.09, 1.07, -0.7, -1.18, -0.22, -1.26, -1.79, -1.25, -1.19, -2.92, -1.59, -1.34, -2.61, 0.01, -0.12, -0.19, -1.32, -1.22, -1.37, -1.44, -1.52, -1.03, -1.02, -0.68, -1.8, -0.65, -1.04, -0.96, 0.26, -1.03, -1.08, -1.44, -0.77, -0.31, -0.91], "report": "Means over 128 cells, each ± its standard error. Of its oxygens, 50% also bind Si and 62% Hf. Its depths have a standard deviation of 1.7 Å.\nLi: effective coordination number 3.1, with Li–O bonds of 1.95 Å. Of its oxygens, 62% also bind Si and 48% Hf. Its depths have a standard deviation of 3.1 Å.\nAgainst the stack with no layer, Si–O–Si bridges change by −2.4 ± 0.2 a cell, and oxygens on just one Si by +4.9 ± 0.4. Against the blank, whose HfO₂ itself opens about two bridges, they change by −0.4 ± 0.2 and +0.8 ± 0.3.\nThickness added to the stack with no layer: +1.92 ± 0.02 Å. The melt was held 1.96 Å taller, by an assumed 27.1 Å³ for each added cation with its oxygen, so this thickness mostly repeats an input.\nGap of the whole slab: 4.95 ± 0.05 eV, against 5.09 in the blank. It is r²SCAN's mean of 3.96 eV, plus the 1.00 eV that HSE06 adds in 4 of the cells.\nIn r²SCAN the highest filled state lies 94% on O, with 37% in the two unmelted outer layers. In r²SCAN the lowest empty state lies 47% on O, 30% on Hf, 12% on La, 9% on Si, with 57% in the two unmelted outer layers. A state's shares are as our DFT code divides it among the atoms, and another division would give other shares.\nEnergy to take in a cation from La₂O₃ (space group 164, relaxed in r²SCAN in VASP) and Li₂O (space group 225, relaxed in r²SCAN in VASP): −0.66 ± 0.03 eV. It includes what the fast quench leaves in the glass.\nr²SCAN's root mean square force on the melted atoms was 0.23 eV/Å before it relaxed them. The largest force left in a cell has a median of 0.10 eV/Å, and is at most 1.48.", "run_times": ["melt and quench of 2 cells with the learned potential PET-MAD, 64 runs (160 atoms): 3,018 to 5,734 s each on 4 vCPUs (AMD EPYC, Intel Xeon).", "r²SCAN relaxation in our DFT code, 128 runs (160 atoms): 147 to 932 s each on 16 vCPUs (AMD EPYC, Intel Xeon).", "HSE06 single point in our DFT code, 4 runs (160 atoms): 391 to 880 s each on 16 vCPUs (AMD EPYC, Intel Xeon)."]}